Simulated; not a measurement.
{"fragment": "SiHBr", "formula": "SiHBr", "face": "ScSi(010)", "about": "Part of a network of reactions for the thermal atomic layer deposition of ScSi on itself. The slab was cut from the crystal at rev-vdW-DF2's lattice (a = 3.975, b = 9.870, c = 3.658 Å), and is 7.6 Å thick, with its lowest 50% of atoms held and Sc and Si outermost. In rev-vdW-DF2 it had the lowest surface energy of 26 endings of 9 low-index faces that aren't polar, each in its smallest cell, at chemical potentials midway between those of the film's equilibria with its two neighbouring solids. In rev-vdW-DF2's tests of this slab with Cl, CO and an adatom, a finer k-mesh than the energies' moved an energy of adsorption by up to 0.01 eV (0.6%), a wider cell (where the site was the same) by 0.007 eV (0.3%), and more held layers by 0.02 eV (1.1%), where the percentages are of those energies' mean size. Its low work function can bring the program's warning of density in the vacuum, but 7.5 Å more vacuum moved the energies of HN(CH₃)₂, CH₃ and Br by at most 0.001 eV (0.1% of their binding).", "method": "Plane-wave PAW DFT. rev-vdW-DF2 made the structures and vibrations, from starts that learned potentials proposed, and r²SCAN+rVV10, optB88-vdW and RPBE are single points on those structures. optB88-vdW is close kin to rev-vdW-DF2, so their agreement shows little, and RPBE has no dispersion, so it binds large fragments too weakly. A star marks what is adsorbed. Each fragment is alone in its cell on a clean face, where a film that grows is crowded and rough. Energies are electronic, with no zero-point energy unless they say so. The slab is Sc32Si32, with its lowest 32 atoms held, in a cell of 1.16 nm² by 25 Å, with a dipole correction. Its k-mesh is 2×2 shifted for structures and 3×3 for energies, which are extrapolated from a Gaussian smearing of 0.2 eV. Each energy had a search for lower electronic states. rev-vdW-DF2's also tested for a magnet, and the other methods have spin only where it found one. Free molecules and solids were relaxed in rev-vdW-DF2 too, in cells and meshes of their own, and each method has one cutoff for them and the slab. Atoms count as bonded within 1.22 times the sum of their covalent radii plus 0.1 Å, and hollows of different stacking aren't told apart. Wavenumbers are with the slab held still, so by the reduced mass the stretch of a bond to one of its atoms is too low, by up to about half where that atom is much the lighter.", "search": "The learned potential PET-MAD relaxed 40 starts, which were made by docking it at random sites. Another learned potential relaxed 96 more starts. DFT relaxed 4 of the proposed structures.", "known_errors": ["Against 9 binding energies of H, O and small molecules on Ru, Rh and Ir, derived from measurements, the mean absolute error was 0.33 eV (29% of the mean size) in rev-vdW-DF2, 0.49 (43%) in r²SCAN+rVV10, 0.33 (29%) in optB88-vdW and 0.29 (25%) in RPBE. In rev-vdW-DF2, all of them were too strong. RPBE's error is mostly that of NH₃ and two alkanes, which it binds too weakly or not at all. In rev-vdW-DF2, 7 differences between them of over 0.2 eV (0.61 on average) were 25% off, and 100% had the right sign. So rev-vdW-DF2 missed our pass mark (0.2 eV and 25%, with differences under 50% off and 85% right in sign). Trends between faces are barely tested. No measured case had a halogen, a precursor or a large ligand, or was on Mo or a compound.", "A random 75 early fragments were searched again, about three times as hard and from another seed. In rev-vdW-DF2 that found a state over 0.1 eV lower (3% of a mean formation energy) in 6 of them, by at most 0.8 eV. The larger ones among them had had about 50 to 65 starts on PET-MAD, where later ones have 112."], "first_starts_that_became_something_else_on_PET-MAD": {"SiH* + Br*": 40}, "formation_energy_eV": {"reaction": "SiH4(g) + HBr(g) → SiHBr* + 2 H2(g)", "rev-vdW-DF2": -1.64, "r²SCAN+rVV10": -1.69, "optB88-vdW": -1.65, "RPBE": -1.3, "range": "0.39 eV, 25% of their mean size (0.05 eV without RPBE)", "signs": "agree"}, "in_rev-vdW-DF2": {"bonded": "Si to 4 Sc and 1 Si", "bonds_to_the_slab_Å": {"Si1–Si(s)": [2.48], "Si1–Sc(s)": [2.88, 2.89, 3.1, 3.1]}, "own_bonds_Å": {"Si1–H2": 1.61, "Si1–Br3": 2.39}, "bader_charge_e": -1.21, "bader_charges_e": {"Si1": 0.17, "H2": -0.71, "Br3": -0.67}, "work_function_eV": {"clean": 2.93, "with_it": 4.41}, "d_band_centre_of_the_bonded_atoms_when_clean_eV": 1.38, "largest_move_of_a_slab_atom_Å": 0.35, "wavenumbers_cm-1": "22 24 105 160 189 334 448 769 1496", "structure_Å": "Si1 0.00 0.00 1.70; H2 -1.08 -1.18 1.53; Br3 -0.01 -0.01 4.09; Si(s) -0.15 -0.16 -0.77; Sc(s) 0.04 -2.67 0.14; Sc(s) -0.37 2.39 0.12; Sc(s) 2.41 -0.17 0.12; Sc(s) -2.67 -0.17 0.14"}, "doubts": ["Some of these results are doubtful; see the notes after them."], "notes_on_the_results": {"doubts": ["In DFT 3 of its 4 starts didn't stay whole, and the lowest of those became SiH* + Br*, so this minimum may be a high and short-lived one, whose energy is no guide to how strongly the face binds it."]}, "run_times": ["a search for a fragment's poses with the learned potential PET-MAD (67 atoms): 203 s on 16 vCPUs (Intel Xeon).", "relaxations with a learned potential, and not DFT (67 atoms): 12 s on one shared H100.", "rev-vdW-DF2 relaxation of a slab, 5 runs (64 to 67 atoms): 41 to 154 s each on 16 vCPUs (AMD EPYC, Intel Xeon).", "rev-vdW-DF2 single point on a slab, with a search for lower electronic states, 3 runs (64 to 67 atoms): 26 to 599 s each on 16 vCPUs (AMD EPYC, Intel Xeon).", "r²SCAN+rVV10 single point on a slab, with a search for lower electronic states, 2 runs (64 to 67 atoms): 99 to 284 s each on 16 vCPUs (AMD EPYC, Intel Xeon).", "optB88-vdW single point on a slab, with a search for lower electronic states, 2 runs (64 to 67 atoms): 34 to 38 s each on 16 vCPUs (AMD EPYC).", "RPBE single point on a slab, with a search for lower electronic states, 2 runs (64 to 67 atoms): 48 to 64 s each on 16 vCPUs (Intel Xeon).", "rev-vdW-DF2 force constants of an adsorbate by finite differences in the DFT code (67 atoms): 239 s on 16 vCPUs (Intel Xeon)."]}